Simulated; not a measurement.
{"formula": "Ni2TaGa", "space_group": "Fm-3m", "property": "optical response and colour of a metal", "method": {"name": "r²SCAN", "program": "dft", "known_error": "In our tests on 21 metals, its reflectance near 633 nm missed the measured one by 4 percentage points in the median, but by 19 to 28 in copper, TiN and AuAl₂, and in an earlier test by 38 in VN."}, "notes": ["The spectrum is that of independent particles, without local fields or spin–orbit coupling. The free electrons' damping isn't calculated, but taken as 0.1 eV. The transitions between bands are smeared by 0.1 eV, and their lifetimes, which would smooth peaks and dips, are left out.", "A reflectance is a flat surface's at normal incidence, and the colour is that of its mirror reflection in daylight. They and ε are means over polarisations. The film is free-standing and has that mean ε, and the sunlight is AM1.5G. The sphere is far smaller than the wavelength, and a value for a range is a mean over photon energy. The dip is the lowest clear local minimum from 390 to 750 nm, and its place is only rough.", "The lowest plasmon is taken as the first energy at which ε₁ rises through zero with an ε₂ under 2, or under 5 if that zero is sharp. The strongest peak of energy loss can lie far higher. Over 8 eV ε₁ often grazes zero, so the plasmon can be many eV wide, and another zero could have counted. Its energy hasn't been tested against measurement.", "The remaining notes are on the crystal's structure and ground state.", "A real form can lie above another if it is made at high pressure or temperature. DFT can also misrank two forms, as r²SCAN puts rutile above anatase, and hcp Co above bcc."], "structure": {"cell": {"a": 5.922}, "sites": [["Ni", "8c", 0.25, 0.25, 0.25], ["Ta", "4a", 0, 0, 0], ["Ga", "4b", 0.5, 0.5, 0.5]], "relaxed_in": "r²SCAN", "starting_structure": "a measured one from the Crystallography Open Database"}, "values": {"unscreened_plasma_energy_of_free_electrons_eV": 4.2, "lowest_plasmon_eV": 17.56, "interband_onset_eV": null, "reflectance_percent": {"450 nm": 44, "550 nm": 48, "633 nm": 40, "650 nm": 38}, "permittivity_at_633_nm": {"ε1": 13, "ε2": 11}, "dip_in_reflectance": {"wavelength_nm": 700, "reflectance_percent": 36}, "interband_ε2": {"0.5 eV": 23, "0.75 eV": 29, "1 eV": 27, "1.25 eV": 21, "1.5 eV": 15, "2 eV": 12, "3 eV": 15, "5 eV": 13}, "colour_CIELAB": {"L*": 74, "a*": -6, "b*": 1, "C*": 6}, "sunlight_absorbed_by_an_opaque_piece_percent": 51, "daylight_through_a_10_nm_film_percent": 24, "absorption_of_a_small_sphere_in_water_um2_per_um3": {"400 to 700 nm": 9.3, "700 to 1350 nm": 7.1}, "mean_interband_ε2_from_800_to_2500_nm": 24}, "ground_state": {"method": "r²SCAN", "program": "dft", "energy_above_hull_meV_per_atom": 37, "magnetic_order": "none"}, "notes_on_the_results": {"notes": ["The mean ε₁ first rises through zero at 1.12 eV, but with an ε₂ of 25 that is too damped to count as a plasmon. The lowest zero that is sharp, or has little loss, is the plasmon at 17.56 eV.", "Up to 8 eV, the mean ε₂ of the transitions between bands has local peaks of 29 at 0.8 eV, 19 at 2.4 eV, 29 at 3.8 eV and 8.4 at 7.0 eV. It is already over 1 at 0.3 eV, the lowest energy that is looked at, so no onset is given. A clear window, in which it stays under 1 just above the plasmon, is looked for only where the plasmon lies under 5 eV.", "Between 0.5 and 5 eV, a small sphere of it in water absorbs with its most prominent peak at 1.57 eV, where its cross-section for each volume is 11 μm² per μm³ and ε is 2.2 + 12i. By 5 eV that cross-section has risen further, to 40. The sphere's plasmon needs ε₁ near −3.5 and a small ε₂.", "The remaining notes are on the crystal's structure and ground state.", "The crystal lies 37 meV per atom above another structure of this formula, one from Alexandria in space group P6_3/mmc."]}, "run_times": {"this_property": ["r²SCAN single point with independent-particle optics (4 atoms, 11×11×11 k-mesh, 33 empty bands): 44 s on 4 vCPUs (AMD EPYC)."]}}